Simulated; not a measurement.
{"formula": "MgHgSn2As4", "space_group": "I-4", "property": "infrared spectrum", "method": {"name": "r²SCAN+rVV10, from the harmonic vibrations at Γ and the Born charges, with the response to a field in r²SCAN", "program": "dft", "known_error": "In our tests of r²SCAN on 200 measured infrared and Raman lines of 41 crystals, half of the frequencies were within 1.6% and nine in ten within 7%, soft ones worst, but no intensity was compared with a measurement."}, "notes": ["By symmetry, the optical modes are 3A, seen in Raman spectra alone; and 6B + 6E, seen in both Raman and infrared spectra.", "Only a few kinds of bond are examined in naming a mode's motion, so it may also stretch others.", "The lines are at their harmonic, transverse frequencies. Stability away from Γ wasn't calculated. Intensities are areas, averaged over directions and for a mole of the formula as it's written. A relative one has the largest as 100, and is null where symmetry forbids the line. Brackets give the direction of the field that is absorbed. Only the main shares of the kinetic energy are given.", "The remaining notes are on the crystal's structure and ground state.", "The ground state's two gaps alone don't show whether spin–orbit coupling has inverted the bands."], "caution": "Some of these results are doubtful; see the notes after them.", "structure": {"cell": {"a": 6.095, "c": 11.921}, "sites": [["Mg", "2a", 0, 0, 0], ["Hg", "2c", 0, 0.5, 0.25], ["Sn", "2b", 0, 0, 0.5], ["Sn", "2d", 0, 0.5, 0.75], ["As", "8g", 0.2467, 0.2518, 0.8766]], "relaxed_in": "r²SCAN+rVV10", "starting_structure": "a calculated one from the Open Quantum Materials Database"}, "values": {"infrared_active_lines": 12, "strongest_line_cm-1": null}, "ground_state": {"method": "r²SCAN+rVV10", "program": "dft", "energy_above_hull_meV_per_atom": 13, "magnetic_order": "none"}, "notes_on_the_results": {"notes": ["In r²SCAN+rVV10 the least direct gap is only 0.17 eV, under our limit of 0.3 eV, below which the response to a field may not be converged. So the spectrum's numbers are only as calculated, and none but the number of lines counts as a value.", "The Born charges, as means over directions and each element's atoms, are 1.81 for Mg, 2.77 for Hg, 2.48 for Sn and −2.39 for As.", "The highest longitudinal wave lies at 299 cm⁻¹.", "Spin–orbit coupling more than halves the gap in r²SCAN+rVV10, so these values, which leave it out, may be far off.", "The remaining notes are on the crystal's structure and ground state.", "In r²SCAN+rVV10, a gap as narrow as this crystal's is often half the real one, or less."]}, "run_times": {"this_property": ["r²SCAN+rVV10 finite-difference Γ-point phonons with their ground state (8 atoms, 200 k-points): 2.1 min on 16 vCPUs (AMD EPYC).", "r²SCAN DFPT permittivity and Born charges with their ground state (8 atoms, 200 k-points, 8×8×8 k-mesh for the density and further k-points of its own for the field's response): 3.6 min on 16 vCPUs (Intel Xeon).", "Together these used 91 vCPU-minutes."]}}